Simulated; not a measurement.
{"formula": "AgMg2GaS4", "space_group": "I-42m", "property": "relaxed structure and formation energy", "method": {"name": "r²SCAN", "program": "dft", "known_error": "On compounds other than oxides and halides in our tests, it missed measured formation enthalpies by 0.06 eV per atom and volumes by 1.6% on average. Its competing phases and elements may have used any of our builds. Put on one zero, their energies agreed within 0.13 meV per atom in nine of ten, but about one magnetic run in fifty ended in another state."}, "notes": ["A learned potential took the relaxation's first steps, and DFT finished it. No distortion of lower symmetry was looked for, except any that an order of spins or orbitals brings, so the crystal may be unstable against one.", "The hull is built from a list of measured and predicted phases of these elements, in the same method. Most of those were relaxed by a learned potential and then loosely by DFT, which in a few left the potential's cell as it was.", "In our tests the cohesive energies of 22 transition metals missed by 0.4 eV per atom on average, and a compound carries its elements' errors in proportion.", "The formation energy is relative to fcc Ag, hcp Mg, α-Ga and orthorhombic S₈.", "Our list of phases has no other structure of this formula, so none was compared.", "r²SCAN puts Cu's and Ag's filled d levels too high, so such a compound's gap is typically 0.6 to 1.1 eV too narrow, and can close."], "values": {"formation_energy_eV_per_atom": -1.143, "energy_above_hull_meV_per_atom": 12, "cohesive_energy_eV_per_atom": 3.76, "band_gap_eV": 2.62, "gap_is_direct": false, "least_direct_gap_eV": 2.72, "density_g_per_cm3": 3.33, "volume_Å3_per_atom": 22.11, "magnetic_order": "none", "dimensions_of_bonding": 3, "is_polar": false, "nearest_neighbours_Å": {"Ga–S": 2.28, "Mg–S": 2.45, "Ag–S": 2.57}, "neighbours": {"Ag": "4 S at 2.57 Å [AgS₄ tetrahedron, angles 105 to 118°]", "Mg": "4 S at 2.45 Å [MgS₄ tetrahedron]", "Ga": "4 S at 2.28 Å [GaS₄ tetrahedron]", "S": "1 Ga at 2.28 Å, 2 Mg at 2.45 Å and 1 Ag at 2.57 Å"}, "shortest_distances_of_other_pairs_Å": {"Ag–Mg": 3.93, "Mg–Ga": 3.93}, "lowest_mixture_of_other_formulas": [{"formula": "MgS", "space_group": "Fm-3m", "share_of_atoms": 0.5, "formation_energy_eV_per_atom": -1.677, "structure_is_from": "the Materials Project"}, {"formula": "AgGaS2", "space_group": "I-42d", "share_of_atoms": 0.5, "formation_energy_eV_per_atom": -0.634, "structure_is_from": "the Materials Project"}], "energy_above_that_mixture_meV_per_atom": 12}, "structure": {"cell": {"a": 5.737, "c": 10.749}, "sites": [["Ag", "2a", 0, 0, 0], ["Mg", "4d", 0, 0.5, 0.25], ["Ga", "2b", 0, 0, 0.5], ["S", "8i", 0.2285, 0.2285, 0.3763]], "relaxed_in": "r²SCAN", "before_relaxation": {"source": "a calculated one from the Alexandria database", "space_group": "I-42m", "cell": {"a": 5.778, "c": 10.822}, "sites": [["Ag", "2a", 0, 0, 0], ["Mg", "4d", 0, 0.5, 0.25], ["Ga", "2b", 0, 0, 0.5], ["S", "8i", 0.2292, 0.2292, 0.3761]]}}, "notes_on_the_results": {"notes": ["Through its 4 S, Ag shares corners with 8 Mg and 4 Ga. Through its 4 S, Mg shares corners with 4 Ag, 4 Mg (Mg–S–Mg 112°) and 4 Ga. Through its 4 S, Ga shares corners with 4 Ag and 8 Mg.", "No moments survive from a start with parallel spins.", "The band gap is indirect, from a point near k = (0.63, 0, 0) to Γ. The least direct gap lies at Γ. Here k is in the reciprocal axes of the conventional cell."]}, "run_times": {"relaxation_and_ground_state": ["The learned potential PET-MAD, first guess at the structure, which DFT may not use (8 atoms): 10 s on 4 vCPUs (AMD EPYC).", "r²SCAN single point, 2 runs (8 atoms): 5 s (75 k-points, spin-polarised) and 11 s (245 k-points) on 4 vCPUs.", "r²SCAN relaxation (8 atoms, 75 k-points, 3 steps): 5 s on 4 vCPUs (AMD EPYC).", "r²SCAN single point with band energies, 2 runs (8 atoms, 75 k-points): 5 s (bands at 11 k-points) and 10 s (bands at 39 k-points) on 4 vCPUs.", "Together these used 3.1 vCPU-minutes."]}}